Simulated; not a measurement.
{"material": "amorphous SiO₂/largely crystalline HfO₂ with an oxide layer of 75% Tc and 25% B", "family": "dipole layers between amorphous silica and largely crystalline hafnia", "design": {"dopant": "B", "codopant": "Tc", "share": 75}, "added_cations_1e14_per_cm2": {"B": 1.81, "Tc": 5.44}, "method": "Learned potentials made this structure. NEP89 quenched the two films, and PET-MAD relaxed them, and then, with every mass set to 25 u, melted the middle of the stack at 5000 K, held it at 3200 K for 4.5 ps, cooled it to 1400 K in 9 ps and then to 100 K, and relaxed it. r²SCAN at 500 eV (PAW, Γ point, dipole correction) then relaxed it for up to 12 steps, towards 0.12 eV/Å. Atoms tagged 0 stayed where the potentials put them, and those tagged 2 moved as one body. The undoped stacks' and crystalline oxides' values were calculated beforehand in the DFT code, with the same PAW files. A threshold shift is the vacuum step of a blank, which is the same stack with a layer of HfO₂, less this stack's. In trials with Tc alone, no chain of bonds joined the silica to the hafnia in 8 of 11 cells. The shift of such a cell is that of two separate faces with the oxide between them, and not of a bonded gate stack.", "check_against_measurements": "This method missed its check: for six elements, differences between mean shifts were 0.32 V off, where 0.25 was allowed and predicting no change gives 0.44. That supports a large change's direction, and not its size. The other quantities are unchecked. No measured shift was compared for B. No measured shift was compared for Tc.", "limits": "There is no silicon channel, gate metal or fixed charge, and the layer was put at the interface by hand. The potentials have no explicit long-range electrostatics. PET-MAD's energies favour large dipoles more than r²SCAN's do, so it probably exaggerates differences between layers. The slab's free faces can set its gap. The melt's height is fixed by an assumed volume for each oxide, which the added thickness mostly repeats.", "note": "This is one small glass. Its step scatters from glass to glass by 0.6 to 1.2 V, depending on the layer, so only the mean of many is a prediction. A state's shares are as the DFT code divides it among the atoms, and another division would give other shares.", "zero_of_the_shifts": "The blank only adds HfO₂ to HfO₂, which should shift nothing, yet its vacuum step lies 0.26 ± 0.05 V from that of the stack with no layer, for an unknown cause. So the zero of these shifts is unsure by about that much, and those from the blank were mostly more negative than the measured ones.", "r2SCAN": {"vacuum_step_hafnia_less_silica_eV": -0.883, "slab_gap_eV": 0.918, "highest_filled_state_shares": {"O": 0.95, "Si": 0.0, "Hf": 0.05, "Tc": 0.0, "B": 0.0}, "lowest_empty_state_shares": {"O": 0.46, "Si": 0.0, "Hf": 0.03, "Tc": 0.5, "B": 0.0}, "threshold_shift_V": -0.676, "largest_force_left_eV_per_angstrom": 0.983, "dopants": {"B": {"effective_coordination_number": 2.9, "oxygen_bond_angstrom": 1.365, "share_of_its_oxygens_on_Si": 0.33, "share_of_its_oxygens_on_Hf": 0.67}, "Tc": {"effective_coordination_number": 3.98, "oxygen_bond_angstrom": 1.728, "share_of_its_oxygens_on_Si": 0.08, "share_of_its_oxygens_on_Hf": 0.56}}, "Si_O_Si_bridges": 45, "oxygens_on_one_Si": 6, "O_O_bonds": 0}, "structure_from_the_learned_potentials": {"cell_angstrom": [10.5, 10.5, 31.0], "elements": "O O Si O O O O Si Si O O Si O O O Si O O Si Si Si O O Si O O O Si O O Si Si O O O O O Si Si O O O Si Si O O Si O O Si O O O O O O O O O Si O Si Si O O O O Si Si O O Si O Hf O Hf O Hf Hf O O Hf Hf O O O O Hf O O O O O O O Hf O Hf O Hf O Hf O O Hf O O Hf O O O Hf O Hf O O O O O Hf O O O Hf O O O O Hf Hf O Hf Hf Hf O O O Hf O O O O O Hf O Tc O B O O O O O O O Tc O O O O B O O O O O O Tc O O O Tc O Tc O Tc", "tags": "01110100010100111001001000001100110001001010111011101010000110101111011111221112112122221122211211111212211122222222111112111212122112122221122211111111111111111111111111111111", "positions_angstrom": [[2.293, 9.936, 6.998], [7.761, 0.644, 9.836], [5.755, 8.612, 13.134], [2.56, 6.081, 10.153], [10.026, 10.475, 7.203], [8.895, 8.739, 10.797], [7.614, 9.796, 5.894], [3.198, 8.731, 6.403], [0.568, 2.601, 8.471], [5.836, 2.067, 11.48], [9.346, 1.275, 5.106], [5.089, 0.666, 11.771], [1.461, 1.271, 8.479], [9.196, 4.045, 5.238], [4.096, 5.329, 13.094], [6.528, 5.724, 9.545], [6.936, 7.773, 12.394], [6.15, 9.936, 8.05], [1.002, 10.329, 7.897], [6.869, 3.276, 11.215], [3.392, 6.002, 7.28], [3.493, 7.612, 7.556], [7.501, 5.302, 14.468], [0.441, 7.893, 5.603], [5.853, 1.203, 6.088], [0.282, 7.858, 7.245], [1.754, 5.787, 7.346], [6.083, 5.442, 6.545], [7.758, 6.586, 10.115], [5.096, 0.077, 10.245], [0.398, 6.431, 8.055], [9.341, 2.633, 6.027], [6.872, 4.133, 9.795], [3.787, 3.977, 10.834], [2.081, 8.043, 5.331], [0.166, 2.857, 6.929], [4.703, 9.292, 5.922], [2.89, 4.567, 9.59], [6.062, 10.117, 6.433], [10.09, 9.16, 5.022], [1.953, 6.757, 12.485], [6.029, 2.026, 8.549], [2.806, 7.943, 13.275], [9.2, 10.286, 5.798], [0.608, 9.47, 9.183], [1.553, 3.724, 9.2], [10.339, 9.447, 10.591], [9.614, 5.577, 7.459], [10.061, 0.48, 11.086], [4.807, 4.992, 11.642], [9.738, 2.44, 9.356], [6.267, 6.156, 7.988], [3.625, 10.44, 14.729], [4.55, 5.86, 6.078], [3.644, 0.812, 12.474], [10.116, 6.56, 5.091], [7.469, 5.895, 5.772], [5.995, 3.833, 6.549], [8.076, 2.392, 7.006], [6.254, 0.546, 9.215], [5.978, 10.16, 12.679], [9.087, 5.544, 5.883], [8.982, 1.528, 10.451], [3.85, 4.76, 8.249], [0.865, 8.422, 11.282], [10.205, 5.48, 14.872], [5.25, 6.084, 10.52], [1.386, 6.934, 10.919], [6.465, 2.39, 7.031], [8.336, 2.633, 11.474], [0.276, 6.558, 9.673], [8.169, 7.444, 11.408], [6.548, 4.658, 22.22], [8.184, 5.957, 21.72], [4.645, 0.55, 23.969], [8.137, 1.811, 25.547], [8.633, 7.697, 15.041], [0.944, 5.65, 21.811], [6.634, 3.06, 20.482], [6.383, 2.962, 25.976], [0.796, 4.813, 19.989], [6.242, 8.983, 20.644], [9.883, 4.397, 24.445], [9.783, 4.654, 22.296], [4.644, 5.799, 23.963], [9.89, 0.521, 25.922], [1.133, 0.555, 23.964], [4.639, 7.059, 25.545], [2.377, 9.28, 17.356], [4.71, 3.304, 21.042], [9.892, 8.212, 25.974], [8.14, 8.527, 24.161], [4.641, 8.526, 24.156], [5.081, 0.322, 20.302], [6.203, 4.982, 18.189], [4.637, 1.812, 25.548], [2.075, 1.742, 17.237], [4.577, 5.272, 21.739], [7.825, 4.665, 19.899], [4.23, 8.887, 15.928], [6.521, 7.117, 21.316], [1.134, 1.812, 25.546], [0.156, 9.238, 15.778], [1.134, 3.279, 24.155], [1.136, 7.062, 25.541], [3.185, 9.803, 22.269], [1.363, 2.01, 19.809], [8.216, 0.696, 21.805], [6.393, 0.521, 25.919], [4.636, 3.273, 24.153], [2.886, 5.77, 25.907], [9.889, 9.649, 24.448], [8.132, 5.805, 23.964], [2.885, 4.392, 24.442], [8.134, 3.278, 24.157], [1.128, 5.802, 23.961], [6.22, 4.388, 12.205], [6.613, 1.997, 22.191], [3.26, 7.271, 22.152], [4.399, 5.662, 18.051], [3.982, 8.612, 19.875], [2.887, 8.209, 25.973], [8.493, 5.231, 17.675], [4.622, 1.3, 21.967], [6.354, 9.926, 22.371], [6.387, 5.77, 25.921], [2.727, 4.713, 22.32], [6.387, 8.211, 25.978], [10.034, 8.564, 20.776], [6.392, 9.645, 24.45], [8.145, 0.554, 23.966], [1.012, 1.01, 21.864], [10.201, 5.638, 18.586], [6.385, 4.396, 24.447], [9.798, 1.916, 21.754], [9.884, 2.963, 25.974], [2.887, 0.52, 25.915], [8.138, 7.059, 25.549], [2.886, 2.961, 25.972], [1.331, 9.778, 20.668], [9.966, 9.939, 22.348], [1.139, 8.529, 24.151], [9.883, 5.771, 25.917], [2.89, 9.645, 24.448], [2.985, 4.037, 18.373], [2.78, 8.527, 21.047], [7.661, 1.415, 19.935], [3.156, 10.445, 13.471], [0.764, 6.906, 17.385], [9.864, 7.187, 22.21], [1.379, 7.376, 20.529], [7.43, 1.015, 17.15], [2.257, 9.473, 13.063], [4.463, 7.445, 17.345], [5.678, 2.329, 18.699], [0.779, 8.69, 17.22], [3.963, 4.963, 16.03], [4.325, 8.018, 12.6], [9.23, 6.834, 19.848], [6.634, 9.512, 18.704], [7.506, 5.002, 18.542], [8.213, 9.396, 20.661], [4.734, 2.879, 14.407], [2.159, 3.661, 14.389], [9.172, 6.562, 12.387], [5.765, 8.501, 14.744], [2.969, 7.692, 14.866], [8.861, 6.251, 14.218], [4.204, 5.952, 19.963], [0.249, 3.679, 17.698], [10.308, 9.228, 18.533], [6.182, 0.687, 18.21], [2.743, 1.865, 22.163], [1.658, 2.902, 18.366], [4.872, 0.144, 17.188], [3.732, 4.201, 14.494]]}, "structure_after_r2SCAN": {"cell_angstrom": [10.5, 10.5, 31.0], "elements": "O O Si O O O O Si Si O O Si O O O Si O O Si Si Si O O Si O O O Si O O Si Si O O O O O Si Si O O O Si Si O O Si O O Si O O O O O O O O O Si O Si Si O O O O Si Si O O Si O Hf O Hf O Hf Hf O O Hf Hf O O O O Hf O O O O O O O Hf O Hf O Hf O Hf O O Hf O O Hf O O O Hf O Hf O O O O O Hf O O O Hf O O O O Hf Hf O Hf Hf Hf O O O Hf O O O O O Hf O Tc O B O O O O O O O Tc O O O O B O O O O O O Tc O O O Tc O Tc O Tc", "tags": "01110100010100111001001000001100110001001010111011101010000110101111011111221112112122221122211211111212211122222222111112111212122112122221122211111111111111111111111111111111", "positions_angstrom": [[2.293, 9.936, 6.998], [7.775, 0.637, 9.833], [5.904, 8.551, 13.095], [2.587, 6.055, 10.157], [10.026, 10.475, 7.203], [8.958, 8.715, 10.77], [7.614, 9.796, 5.894], [3.198, 8.731, 6.403], [0.568, 2.601, 8.471], [5.889, 2.049, 11.486], [9.346, 1.275, 5.106], [5.163, 0.634, 11.769], [1.461, 1.271, 8.479], [9.196, 4.045, 5.238], [4.104, 5.204, 13.07], [6.553, 5.709, 9.532], [7.103, 7.695, 12.409], [6.15, 9.936, 8.05], [1.002, 10.329, 7.897], [6.911, 3.26, 11.2], [3.392, 6.002, 7.28], [3.493, 7.612, 7.556], [7.884, 5.036, 14.303], [0.441, 7.893, 5.603], [5.853, 1.203, 6.088], [0.282, 7.858, 7.245], [1.754, 5.787, 7.346], [6.083, 5.442, 6.545], [7.794, 6.571, 10.069], [5.116, 0.075, 10.24], [0.398, 6.431, 8.055], [9.341, 2.633, 6.027], [6.905, 4.118, 9.78], [3.824, 3.934, 10.794], [2.081, 8.043, 5.331], [0.166, 2.857, 6.929], [4.703, 9.292, 5.922], [2.898, 4.545, 9.584], [6.062, 10.117, 6.433], [10.09, 9.16, 5.022], [2.041, 6.757, 12.473], [6.029, 2.026, 8.549], [2.964, 7.874, 13.273], [9.2, 10.286, 5.798], [0.641, 9.461, 9.178], [1.551, 3.721, 9.2], [10.391, 9.441, 10.59], [9.614, 5.577, 7.459], [10.085, 0.469, 11.085], [4.837, 4.949, 11.605], [9.741, 2.426, 9.351], [6.267, 6.156, 7.988], [3.762, 10.379, 14.74], [4.55, 5.86, 6.078], [3.74, 0.78, 12.505], [10.116, 6.56, 5.091], [7.469, 5.895, 5.772], [5.995, 3.833, 6.549], [8.076, 2.392, 7.006], [6.267, 0.549, 9.208], [6.079, 10.096, 12.61], [9.087, 5.544, 5.883], [9.002, 1.512, 10.453], [3.85, 4.76, 8.249], [0.936, 8.436, 11.285], [10.61, 5.168, 14.457], [5.279, 6.064, 10.511], [1.436, 6.941, 10.922], [6.465, 2.39, 7.031], [8.375, 2.626, 11.476], [0.319, 6.577, 9.674], [8.278, 7.39, 11.355], [7.108, 4.789, 21.992], [8.704, 6.103, 21.575], [5.149, 0.718, 23.777], [8.641, 1.98, 25.356], [9.102, 7.39, 14.989], [1.491, 5.852, 21.608], [7.149, 3.205, 20.179], [6.887, 3.131, 25.785], [1.261, 5.015, 19.791], [6.717, 9.088, 20.488], [10.387, 4.566, 24.254], [10.316, 4.852, 22.1], [5.148, 5.968, 23.772], [10.394, 0.69, 25.73], [1.638, 0.724, 23.773], [5.143, 7.228, 25.353], [2.649, 9.174, 17.297], [5.22, 3.447, 20.838], [10.397, 8.381, 25.783], [8.644, 8.696, 23.97], [5.146, 8.695, 23.965], [5.578, 0.442, 20.087], [6.586, 4.922, 18.511], [5.142, 1.98, 25.356], [2.252, 1.787, 17.097], [5.105, 5.375, 21.55], [8.59, 4.712, 19.648], [4.439, 8.839, 15.901], [6.916, 7.196, 21.121], [1.639, 1.981, 25.355], [0.474, 9.344, 15.624], [1.638, 3.448, 23.963], [1.64, 7.231, 25.35], [3.68, 9.955, 22.063], [1.764, 2.206, 19.684], [8.707, 0.887, 21.603], [6.898, 0.69, 25.728], [5.141, 3.442, 23.961], [3.39, 5.938, 25.715], [10.394, 9.818, 24.257], [8.637, 5.974, 23.773], [3.39, 4.561, 24.251], [8.638, 3.447, 23.965], [1.633, 5.971, 23.77], [6.261, 4.379, 12.182], [7.11, 2.169, 21.943], [3.532, 7.416, 22.045], [4.786, 5.63, 18.018], [4.487, 8.709, 19.792], [3.391, 8.378, 25.781], [8.683, 5.479, 17.423], [5.151, 1.451, 21.767], [6.811, 10.093, 22.185], [6.892, 5.938, 25.729], [3.248, 4.873, 22.15], [6.891, 8.38, 25.787], [10.489, 8.736, 20.596], [6.897, 9.814, 24.259], [8.649, 0.723, 23.774], [1.499, 1.165, 21.694], [10.403, 5.672, 18.524], [6.89, 4.565, 24.256], [10.302, 2.091, 21.616], [10.389, 3.132, 25.783], [3.391, 0.689, 25.724], [8.643, 7.228, 25.357], [3.39, 3.13, 25.781], [1.814, 9.95, 20.439], [10.477, 10.109, 22.153], [1.643, 8.698, 23.959], [10.388, 5.94, 25.725], [3.394, 9.814, 24.256], [3.263, 4.148, 18.028], [3.207, 8.669, 20.897], [8.217, 1.612, 19.733], [3.28, 10.388, 13.49], [0.857, 6.96, 17.206], [10.397, 7.369, 22.038], [1.825, 7.562, 20.249], [7.642, 1.01, 16.867], [2.413, 9.399, 13.066], [4.787, 7.382, 17.29], [6.083, 2.37, 18.498], [1.008, 8.73, 17.072], [4.78, 4.92, 15.914], [4.478, 7.924, 12.585], [9.594, 7.019, 19.732], [7.051, 9.564, 18.528], [7.923, 5.105, 18.428], [8.671, 9.556, 20.516], [5.045, 2.742, 14.255], [2.548, 3.603, 14.881], [9.36, 6.478, 12.225], [5.956, 8.472, 14.7], [3.169, 7.616, 14.858], [9.223, 6.013, 14.041], [4.428, 6.054, 19.858], [0.435, 3.73, 17.626], [10.582, 9.369, 18.369], [6.471, 0.698, 18.014], [3.26, 1.979, 21.95], [1.925, 3.012, 18.18], [5.104, 0.104, 17.11], [4.121, 4.098, 14.532]]}, "run_times": ["melt and quench of 2 cells with the learned potential PET-MAD, 64 runs (176 atoms): 3,810 to 7,221 s each on 4 vCPUs (AMD EPYC).", "r²SCAN relaxation, 127 runs (176 atoms): 197 to 989 s each on 16 vCPUs (AMD EPYC, Intel Xeon).", "HSE06 single point, 3 runs (176 atoms): 1,290 to 1,454 s each on 16 vCPUs (AMD EPYC, Intel Xeon)."]}